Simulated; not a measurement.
{"formula": "MnIn2F6", "space_group": "P-1", "property": "Bader charges", "method": {"name": "r²SCAN+U (U = 1.7 eV on Mn), with Bader's analysis of the density", "program": "our DFT code", "known_error": "In our tests on over 100 crystals, our DFT code's and VASP's mean charges of an element differed by 0.01 e in the median, and by about 0.3 e at most, in perchlorates, where our DFT code's match a calculation with all the electrons."}, "notes": ["A Bader charge is not an oxidation state: in a salt it's usually smaller, and in an alloy it also counts how the atoms share the space.", "Our own script averages the atoms' charges, and gives any maximum of the density on a bond between two like atoms of a non-metal or metalloid to those atoms.", "The remaining notes are on the crystal's structure and ground state.", "In our tests on five chlorides and bromides, the gap in r²SCAN with a U was up to 1.5 eV too narrow. We have tested no fluoride, whose gap may be several eV too narrow.", "r²SCAN+U can choose the wrong magnetic order, or give one to a crystal that really has none."], "structure": {"cell": {"a": 4.847, "b": 4.965, "c": 5.698, "alpha": 111.42, "beta": 101.65, "gamma": 89.95}, "sites": [["Mn", "1a", 0, 0, 0], ["In", "2i", 0.4217, 0.3777, 0.6549], ["F", "2i", 0.0629, 0.5995, 0.7636], ["F", "2i", 0.241, 0.9535, 0.3482], ["F", "2i", 0.3626, 0.24, 0.952]], "relaxed_in": "r²SCAN+U (U = 1.7 eV on Mn)", "starting_structure": "a calculated one from the Alexandria database"}, "values": {"mean_charges_e": {"Mn": 1.67, "In": 1.56, "F": -0.8}, "mean_basin_volumes_Å3": {"Mn": 10.2, "In": 15.9, "F": 13.8}}, "ground_state": {"method": "r²SCAN+U", "program": "our DFT code", "energy_above_hull_meV_per_atom": 4, "magnetic_order": "antiferromagnetic"}, "run_times": {"this_property": ["Our DFT code, r²SCAN+U single point with Bader charges (18 atoms, 168 k-points, spin-polarised): 43 s on 16 vCPUs (AMD EPYC)."]}}